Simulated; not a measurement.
{"formula": "Y5Sn3S", "space_group": "P6_3/mcm", "property": "optical response and colour of a metal", "method": {"name": "r²SCAN", "program": "dft", "known_error": "In our tests on 21 metals, its reflectance near 633 nm missed the measured one by 4 percentage points in the median, but by 19 to 28 in copper, TiN and AuAl₂, and in an earlier test by 38 in VN."}, "notes": ["The spectrum is that of independent particles, without local fields or spin–orbit coupling. The free electrons' damping isn't calculated, but taken as 0.1 eV. The transitions between bands are smeared by 0.1 eV, and their lifetimes, which would smooth peaks and dips, are left out.", "A reflectance is a flat surface's at normal incidence, and the colour is that of its mirror reflection in daylight. They and ε are means over polarisations. The film is free-standing and has that mean ε, and the sunlight is AM1.5G. The sphere is far smaller than the wavelength, and a value for a range is a mean over photon energy.", "The lowest plasmon is taken as the first energy at which ε₁ rises through zero with an ε₂ under 2, or under 5 if that zero is sharp. The strongest peak of energy loss can lie far higher. Over 8 eV ε₁ often grazes zero, so the plasmon can be many eV wide, and another zero could have counted. Its energy hasn't been tested against measurement."], "values": {"unscreened_plasma_energy_of_free_electrons_eV": 1.62, "least_unscreened_plasma_energy_over_polarisations_eV": 1.51, "polarisation_of_plasmon_and_onset": "along c", "lowest_plasmon_eV": 13.96, "interband_onset_eV": null, "reflectance_percent": {"450 nm": 44, "550 nm": 45, "633 nm": 46, "650 nm": 45}, "permittivity_at_633_nm": {"ε1": 8.3, "ε2": 17}, "interband_ε2": {"0.5 eV": 29, "0.75 eV": 25, "1 eV": 25, "1.25 eV": 19, "1.5 eV": 13, "2 eV": 17, "3 eV": 11, "5 eV": 8.8}, "colour_CIELAB": {"L*": 73, "a*": 0, "b*": 2, "C*": 2}, "sunlight_absorbed_by_an_opaque_piece_percent": 54, "daylight_through_a_10_nm_film_percent": 28, "width_of_hyperbolic_range_eV": 0.0, "absorption_of_a_small_sphere_in_water_um2_per_um3": {"400 to 700 nm": 15, "700 to 1350 nm": 6.1}, "mean_interband_ε2_from_800_to_2500_nm": 21}, "structure": {"cell": {"a": 9.025, "c": 6.686}, "sites": [["Y", "4d", "1/3", "2/3", 0], ["Y", "6g", 0.2445, 0, 0.25], ["Sn", "6g", 0.6023, 0, 0.25], ["S", "2b", 0, 0, 0]], "relaxed_in": "r²SCAN", "starting_structure": "a guess, made by putting other elements into another crystal's structure, and relaxing or resizing it with learned potentials"}, "ground_state": {"method": "r²SCAN", "program": "dft", "energy_above_hull_meV_per_atom": 0, "magnetic_order": "none"}, "notes_on_the_results": {"notes": ["The free electrons' plasma energy is 1.62 eV (1.5 across c and 1.8 along c). The plasmon is given for light polarised along c, where the crystal conducts best. That polarisation's ε₁ first rises through zero at 0.31 eV, but with an ε₂ of 24 that is too damped to count as a plasmon. The lowest zero that is sharp, or has little loss, is the plasmon at 13.96 eV.", "Up to 8 eV, the mean ε₂ of the transitions between bands has local peaks of 17 at 2.0 eV and 12 at 4.2 eV. For light polarised along c, the ε₂ of the transitions between bands is already over 1 at 0.3 eV, the lowest energy that is looked at, so no onset is given. A clear window, in which it stays under 1 just above the plasmon, is looked for only where the plasmon lies under 5 eV.", "At 633 nm, depending on the polarisation, it reflects 45% across c and 48% along c, a contrast of 2 points by the unrounded values.", "Between 0.5 and 5 eV, a small sphere of it in water absorbs with its most prominent peak at 1.38 eV, where its cross-section for each volume is 8.3 μm² per μm³ and ε is 3.3 + 11i for the polarisation that absorbs most. By 5 eV that cross-section has risen further, to 55. The sphere's plasmon needs ε₁ near −3.5 and a small ε₂.", "From 4.21 eV to 4.71 eV, ε₁ is negative for one polarisation and positive for another, and that is the widest of several such stretches. But to count as hyperbolic it has to be larger in size than ε₂ in both, and no such range is 0.05 eV wide. Within that stretch it comes nearest at 4.30 eV, where ε is 2.1 + 10i across c and −3.0 + 14i along c."]}, "run_times": {"this_property": ["r²SCAN single point with independent-particle optics (18 atoms, 175 k-points, 284 bands, k·p interpolation between the k-points): 3.7 min on 4 vCPUs (AMD EPYC)."]}}